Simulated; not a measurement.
{"title": "H₂O breaking the last Ge–Ge back bond of (*Ge)Ge(OH)₃, with a second H₂O as the proton's relay, on Si₀.₅Ge₀.₅(100)-(2×1), with one H on each dimer atom (after 2 H₂O)", "sort": "cleavage of the last back bond", "process": "chemical etching, by neutral molecules or atoms in a vacuum, with no ions, light or solvent", "equation": "(*Ge)Ge(OH)₃ + H₂O(g) + H₂O(g) → *GeH + Ge(OH)₄(g) + H₂O(g)", "notation": "A star marks an atom that is bound to the rest of the solid, a dot a dangling bond, and (g) one molecule or atom in the gas.", "surface": "Si₀.₅Ge₀.₅(100)-(2×1), with one H on each dimer atom. On the reacting Ge atom, OH took the place of H. The surface had already been through (*Ge)₂(*SiH)Ge(OH) + H₂O(g) → (*Ge)₂Ge(OH)₂ + *SiH₂. Then came (*Ge)₂Ge(OH)₂ + H₂O(g) → (*Ge)Ge(OH)₃ + *GeH. Each earlier step gave the lowest such product that a search found, whatever its barrier.", "molecules": ["H₂O, water"], "series": [{"series": "A molecule breaks one of a surface atom's bonds (the etchant: H₂O; the surface: Si₀.₅Ge₀.₅(100)-(2×1), with one H on each dimer atom; the site: 1; the bond: to *Ge (a back bond); the atom's end groups: (OH)₃; the atom's bonds to the solid: 1; the earlier steps: 2 × H₂O)", "what_changes": "the proton's relay", "here": "H₂O"}, {"series": "A molecule breaks one of a surface atom's bonds (the etchant: H₂O; the proton's relay: H₂O; the atom's end groups: (OH)₃; the atom's bonds to the solid: 1; the earlier steps: 2 × H₂O; the kind of bond: one to the solid)", "what_changes": "the surface and its site", "here": "Si₀.₅Ge₀.₅(100)-(2×1), with one H on each dimer atom; site 1; (*Ge)Ge(OH)₃; bond to *Ge (a back bond)"}, {"series": "A molecule breaks one of a surface atom's bonds (the etchant: H₂O; the proton's relay: H₂O; the surface: Si₀.₅Ge₀.₅(100)-(2×1), with one H on each dimer atom; the site: 1; the atom's end groups at first: (OH); the kind of bond: one to the solid; the earlier steps' gas: H₂O)", "what_changes": "the number of earlier steps on that atom, and where an atom has unlike bonds the one that breaks", "here": "2, (*Ge)Ge(OH)₃, bond to *Ge (a back bond)"}], "method": {"slab": "The slab was cut from the bulk crystal, with 7 atomic layers and an H-capped back. The lowest 2 layers and their H are held. For this record DFT relaxed all but the 32 held atoms of the slab's 87 (Ge₂₈Si₂₈H₂₈O₃), in a periodic cell of 11.07 by 11.07 Å at 90° (1.22 nm²) that is 27.5 Å high.", "dft": "Plane-wave PAW DFT, with a cutoff of 540 eV (around which the plane waves fade out), a 2×2 mesh of k-points shifted from Γ by 0.5 and 0.5 of a step, Gaussian smearing of 0.01 eV and a dipole correction. Each gas is one molecule in a box, at the same cutoff. Structures were converged on r²SCAN+rVV10's own forces, to 0.03 eV/Å unless a doubt says otherwise, by our optimiser, in which a learned potential only chooses the next point. Each energy is then a single point with a search for lower electronic states, magnetic ones included. The values in HSE06-D3(BJ), rev-vdW-DF2, RPBE and ωB97M-V are such single points on r²SCAN+rVV10's structures, and not those methods' own minima or saddles. RPBE has no dispersion term, so can put a state that dispersion binds, as it does a large adsorbed molecule, far too high.", "search": "Paths were searched with the potential PET-MAD (PET-MAD-S 1.6, learned from r²SCAN without spin), with D3(BJ) added. From 1 choice of reacting atoms it relaxed 228 poses with the bonds half made, tried to climb from 42 of them to saddles, and drove the bonds from 16 other starts, and found 9 paths, repeats included. 6 of the lowest paths were then tried in DFT. The record gives one that runs downhill from the gas if there is one, and otherwise the lowest, preferring those without side reactions. Each saddle has a negative curvature in DFT, and was followed down on both sides. A lower path, or another reaction altogether, may exist. Any barrier between the gas and the path's start wasn't searched for in DFT. Beside those counts, a second search from 38 new starts, with another learned potential, offered DFT two further paths. The lowest product was also sought by a second search, from new starts. Adsorbed forms were then sought again, by 236 relaxations on PET-MAD, this time also keeping those in which a proton passes to a base. DFT relaxed none of the new forms.", "clusters": "A value “on a cluster” is the slab's in ωB97M-V, plus the named method's less ωB97M-V's on H16Ge4O5Si, which is cut from each structure around the reacting atoms, with H on its 8 cut bonds. A gas is its own cluster. Those runs are the DFT code's, all-electron and scalar-relativistic, with the functionals in x2c-TZVPPall with added diffuse functions, and with no counterpoise correction. CCSD(T) is on restricted Hartree–Fock orbitals, with a frozen core and frozen natural orbitals, in x2c-TZVPPall, and MP2 adds the step to x2c-QZVPPall with diffuse functions, without extrapolating. Whatever the cluster leaves out, such as most of a molecule's binding by dispersion, stays the hybrid's. As a test of the cut, the change from r²SCAN+rVV10 to ωB97M-V in the barrier differs by 0.13 eV between cluster and slab, or 8% of that value.", "zero_point_terms": "They are harmonic, from the vibrations of 18 atoms at and around the reacting bonds, with all the others held.", "warnings": "The optimiser's points go through the program's interface for dynamics, which can warn of a trajectory's energy whenever the search jumps to an unrelated structure. A real change of electronic state at a given structure shows against its single point, and is then listed as a doubt."}, "known_errors": ["Where 17 saddles from the same search were set against experiments, mostly for small molecules on silicon and metals, r²SCAN+rVV10's energy from the gas was off by 0.38 eV on average (70% of their mean size), and too low in 16. Against seven measured activation energies of eliminations from silanes, halodisilanes and germanes in the gas, r²SCAN+rVV10 with zero-point terms was off by 0.18 eV on average (8%), and missed our mark on the changes between like reactions (0.28 eV off, or about 100% of their mean size). On those molecules ωB97M-V (7%) and CCSD(T) (5%) met our marks. The highest step of one atom's removal didn't predict the measured activation energies of eight whole etches of Si and SiO₂, and missed our mark. Three of those, all by halogens or their atoms, had a stage for which no path to a stable product was found, and the other five were off by 0.8 eV on average (about 80%).", "In a random 44 steps with a whole barrier, a harder search from another seed moved that by a mean 0.04 eV (3%), and lowered no highest saddle by over 0.05 eV, but in two it found only a barrier 0.3 or 0.5 eV (5 or 48%) higher. Of eight with a partial or stray path, it lowered one by 1.05 eV (75% of those barriers' mean). Of 11 with no barrier, it gave a saddle in one. ", "Energies are electronic ones, extrapolated to no smearing, with no zero-point, thermal or entropy terms and no spin–orbit coupling. They hold for this slab and coverage, and the slab's size wasn't varied for this case.", "A lower adsorbed form may still lie nearby. ", "A surface that earlier steps prepared may not be in its lowest form. ", "The earlier steps leave the group in a pit, where its neighbours' new atoms can press on it, and its leaving relieves that strain. "], "doubts": ["The alloy is one random arrangement, with each layer half Ge and every dimer Si–Ge, whereas Ge gathers at a real face.", "Some of these results are doubtful; see the notes after them."], "reacting_bonds": {"mechanism_searched": "The reacting Ge atom gains OH, and the Ge atom from which it parts gains H. The proton goes by way of a second H₂O, which takes it and gives up one of its own.", "site_and_mechanism": "by a relay", "bonds_to_form": ["Ge52–O88", "O91–H89", "Ge44–H92"], "bonds_to_break": ["O88–H89", "O91–H92", "Ge52–Ge44"]}, "outcome": "One saddle was found on the path.", "values": [{"quantity": "barrier", "definition": "The energy of the saddle less that of the adsorbed complex. The path itself starts 0.41 eV above the latter, and no barrier between those two was calculated.", "eV": {"r²SCAN+rVV10": 1.7, "CCSD(T) on a cluster": 2.04, "HSE06-D3(BJ)": 1.77, "rev-vdW-DF2": 1.7, "RPBE": 1.77, "ωB97M-V": 1.97}, "agreement": "The slab's 4 methods with dispersion span 0.27 eV, or 16% of r²SCAN+rVV10's value.", "zero_point_term_to_add_eV": {"r²SCAN+rVV10": -0.03}}, {"quantity": "saddle's energy from the gas", "definition": "The energy of the saddle less that of the reactants apart. It's negative where the saddle lies below the gas's level.", "eV": {"r²SCAN+rVV10": 0.69, "CCSD(T) on a cluster": 1.13, "HSE06-D3(BJ)": 0.8, "rev-vdW-DF2": 0.73, "RPBE": 1.25, "ωB97M-V": 1.05}, "agreement": "The slab's 4 methods with dispersion agree on the sign, and span 0.36 eV, or 52% of r²SCAN+rVV10's value. RPBE, without dispersion, has the same sign as r²SCAN+rVV10.", "zero_point_term_to_add_eV": {"r²SCAN+rVV10": 0.18}}, {"quantity": "reverse barrier", "definition": "The energy of the saddle less that of the path's end.", "eV": {"r²SCAN+rVV10": 1.38, "CCSD(T) on a cluster": 1.81, "HSE06-D3(BJ)": 1.34, "rev-vdW-DF2": 1.23, "RPBE": 1.5, "ωB97M-V": 1.71}, "agreement": "The slab's 4 methods with dispersion span 0.48 eV, or 35% of r²SCAN+rVV10's value.", "zero_point_term_to_add_eV": {"r²SCAN+rVV10": 0.09}}, {"quantity": "adsorption energy", "definition": "The energy of the adsorbed complex less that of the reactants apart. It's negative where the gas binds, before it reacts. Only places near the reacting sites were searched.", "eV": {"r²SCAN+rVV10": -1.01, "CCSD(T) on a cluster": -0.92, "HSE06-D3(BJ)": -0.97, "rev-vdW-DF2": -0.97, "RPBE": -0.52, "ωB97M-V": -0.92}, "agreement": "The slab's 4 methods with dispersion agree on the sign, and span 0.09 eV, or 9% of r²SCAN+rVV10's value. RPBE, without dispersion, has the same sign as r²SCAN+rVV10.", "zero_point_term_to_add_eV": {"r²SCAN+rVV10": 0.21}}, {"quantity": "reaction energy", "definition": "The energy of the products apart less that of the reactants apart. It's negative where the step releases energy. The surface after was relaxed from this path's end, and may not be in its lowest form.", "eV": {"r²SCAN+rVV10": 0.24, "CCSD(T) on a cluster": 0.22, "HSE06-D3(BJ)": 0.39, "rev-vdW-DF2": 0.33, "RPBE": -0.36, "ωB97M-V": 0.26}, "agreement": "The slab's 4 methods with dispersion agree on the sign, and span 0.15 eV, or 63% of r²SCAN+rVV10's value. RPBE, without dispersion, has the opposite sign to r²SCAN+rVV10.", "zero_point_term_to_add_eV": {"r²SCAN+rVV10": -0.03}}, {"quantity": "reaction energy before anything leaves", "definition": "The energy of the path's end less that of the reactants apart.", "eV": {"r²SCAN+rVV10": -0.7, "CCSD(T) on a cluster": -0.68, "HSE06-D3(BJ)": -0.54, "rev-vdW-DF2": -0.5, "RPBE": -0.25, "ωB97M-V": -0.66}, "agreement": "The slab's 4 methods with dispersion agree on the sign, and span 0.20 eV, or 29% of r²SCAN+rVV10's value. RPBE, without dispersion, has the same sign as r²SCAN+rVV10.", "zero_point_term_to_add_eV": {"r²SCAN+rVV10": 0.1}}, {"quantity": "desorption energy of what leaves", "definition": "The energy of the products apart less that of the path's end. It includes the surface's relaxation afterwards, and no barrier to it was searched for.", "eV": {"r²SCAN+rVV10": 0.94, "CCSD(T) on a cluster": 0.9, "HSE06-D3(BJ)": 0.93, "rev-vdW-DF2": 0.83, "RPBE": -0.12, "ωB97M-V": 0.92}, "agreement": "The slab's 4 methods with dispersion agree on the sign, and span 0.11 eV, or 12% of r²SCAN+rVV10's value. RPBE, without dispersion, has the opposite sign to r²SCAN+rVV10.", "zero_point_term_to_add_eV": {"r²SCAN+rVV10": -0.12}}], "rate_constants": {"about": "log₁₀ of rates in s⁻¹ over one saddle at one site, by harmonic transition-state theory. Each takes its method's energies, and r²SCAN+rVV10's quantum vibrations of the atoms that the zero-point terms cover, with those under 50 cm⁻¹ raised to that. The spread is that of the methods with dispersion. It isn't the whole error, since tunnelling, other paths, anharmonic motion and the other atoms' entropy are left out. None is given where a barrier is too low for the theory, or from a molecule that the method binds by under 3kT. They haven't been checked against measurements, and aren't rates of growth or etching.", "tables": [{"of": "From the adsorbed complex over the saddle. The molecule can desorb instead, so this doesn't rank gases by how readily they react.", "rates": [{"celsius": 25, "log10_per_second": {"r²SCAN+rVV10": -16.5, "CCSD(T) on a cluster": -22.3, "HSE06-D3(BJ)": -17.7, "rev-vdW-DF2": -16.5, "RPBE": -17.7, "ωB97M-V": -21.1}, "spread_in_decades": 5.8}, {"celsius": 250, "log10_per_second": {"r²SCAN+rVV10": -4.5, "CCSD(T) on a cluster": -7.8, "HSE06-D3(BJ)": -5.2, "rev-vdW-DF2": -4.5, "RPBE": -5.2, "ωB97M-V": -7.1}, "spread_in_decades": 3.3}, {"celsius": 600, "log10_per_second": {"r²SCAN+rVV10": 1.9, "CCSD(T) on a cluster": -0.1, "HSE06-D3(BJ)": 1.5, "rev-vdW-DF2": 1.9, "RPBE": 1.5, "ωB97M-V": 0.3}, "spread_in_decades": 2.0}]}, {"of": "Backwards from the path's end over the saddle. The molecule can desorb instead, so this doesn't rank gases by how readily they react.", "rates": [{"celsius": 25, "log10_per_second": {"r²SCAN+rVV10": -13.4, "CCSD(T) on a cluster": -20.5, "HSE06-D3(BJ)": -12.6, "rev-vdW-DF2": -10.9, "RPBE": null, "ωB97M-V": -18.9}, "spread_in_decades": 9.6}, {"celsius": 250, "log10_per_second": {"r²SCAN+rVV10": -3.0, "CCSD(T) on a cluster": -7.0, "HSE06-D3(BJ)": -2.5, "rev-vdW-DF2": -1.5, "RPBE": null, "ωB97M-V": -6.1}, "spread_in_decades": 5.5}, {"celsius": 600, "log10_per_second": {"r²SCAN+rVV10": 2.5, "CCSD(T) on a cluster": 0.1, "HSE06-D3(BJ)": 2.8, "rev-vdW-DF2": 3.4, "RPBE": null, "ωB97M-V": 0.6}, "spread_in_decades": 3.3}]}]}, "notes": ["Where two minima follow each other on the path, the saddle between them wasn't located. They can differ in conformation or in bonding.", "O88–H89 and O91–H92 parted between intermediate 1 and the path's end, along a rough scan that rose by 0.01 eV at most and stayed below the highest saddle.", "A separate search over sites and conformers found no product of this equation alone that lies more than 0.05 eV below this path's."], "states": {"about": "All of these are r²SCAN+rVV10's, unless a key names another method. An atom's number is its place in the cell, and a bonded neighbour is any atom within about 1.3 times the sum of the covalent radii, which at a saddle can be a mere contact. Energies count from the surface before the step, with any arriving gas far away. An imaginary wavenumber is from DFT's curvature along a direction that the optimiser's model gave, so its size is a lower limit. Stiff vibrations are the harmonic ones above 1300 cm⁻¹, of the atoms around the reacting bonds alone. Bader's charges are left out where their basins were doubtful, and on a slab with covalent bonds between like atoms, where their signs can mislead. Löwdin's are on another scale, and are too positive by the electrons that their orbitals miss, as their mean shows. A slab's gap and edges are those of the whole thin slab at its k-points, surface states and underside included, so they aren't the material's own. Those points omit Γ, so they can overstate even the slab's gap, and serve only to compare states. Where a molecule has no bound empty level, its LUMO is a state of its box. The dipole is the whole cell's, and is positive where its positive end is on top.", "in_order": [{"state": "the surface before the step", "is": "a minimum", "lengths_Å": {"Ge52–Ge44": 2.44}, "stiff_vibrations_per_cm": [2151, 3756, 3764, 3817], "bonded_neighbours_Å": {"Ge44": "Si51 2.39, Ge52 2.44, Ge39 2.45, Ge36 2.46", "Ge52": "O80 1.78, O85 1.79, O82 1.79, Ge44 2.44"}, "loewdin_charges_e": {"Ge44": -0.08, "Ge52": 1.26, "mean of all atoms": 0.03}, "gap_eV": {"r²SCAN+rVV10": 1.8, "HSE06-D3(BJ)": 2.2}, "band_edges_from_the_vacuum_eV": {"r²SCAN+rVV10": {"highest_filled": -5.28, "lowest_empty": -3.48}, "HSE06-D3(BJ)": {"highest_filled": -5.51, "lowest_empty": -3.31}}, "dipole_e_Å": -0.12}, {"state": "the first arriving gas", "is": "a molecule of H₂O", "lengths_Å": {"O88–H89": 0.96}, "stiff_vibrations_per_cm": [1642, 3811, 3913], "bonded_neighbours_Å": {"O88": "H89 0.96, H90 0.96", "H89": "O88 0.96"}, "loewdin_charges_e": {"O88": -0.73, "H89": 0.43, "mean of all atoms": 0.04}, "homo_lumo_gap_eV": {"r²SCAN+rVV10": 7.22, "HSE06-D3(BJ)": 7.97}}, {"state": "the second arriving gas", "is": "a molecule of H₂O", "lengths_Å": {"O91–H92": 0.96}, "stiff_vibrations_per_cm": [1642, 3811, 3913], "bonded_neighbours_Å": {"O91": "H92 0.96, H93 0.96", "H92": "O91 0.96"}, "loewdin_charges_e": {"O91": -0.73, "H92": 0.43, "mean of all atoms": 0.04}, "homo_lumo_gap_eV": {"r²SCAN+rVV10": 7.22, "HSE06-D3(BJ)": 7.97}}, {"state": "the adsorbed complex", "is": "a minimum off the path, the lowest that was found with the gas whole, which may lie at another site", "energy_eV": -1.01, "lengths_Å": {"O91–H89": 1.74, "O88–H89": 0.99, "O91–H92": 0.96, "O88–H84": 1.7, "H93–O80": 1.75}, "bonded_neighbours_Å": {"O80": "H81 0.97, Ge52 1.81", "H84": "O82 0.99", "O88": "H90 0.96, H89 0.99", "H89": "O88 0.99", "O91": "H92 0.96, H93 0.98", "H92": "O91 0.96", "H93": "O91 0.98"}, "loewdin_charges_e": {"O80": -0.72, "H84": 0.39, "O88": -0.7, "H89": 0.4, "O91": -0.71, "H92": 0.43, "H93": 0.4, "mean of all atoms": 0.03}, "gap_eV": {"r²SCAN+rVV10": 1.8, "HSE06-D3(BJ)": 2.21}, "dipole_e_Å": 0.09}, {"state": "the path's start", "is": "a minimum", "energy_eV": -0.6, "lengths_Å": {"Ge52–O88": 3.17, "O91–H89": 1.97, "Ge44–H92": 6.42, "O88–H89": 0.97, "O91–H92": 0.96, "Ge52–Ge44": 2.46}}, {"state": "the saddle", "is": "a saddle", "energy_eV": 0.69, "lengths_Å": {"Ge52–O88": 1.91, "O91–H89": 1.4, "Ge44–H92": 4.14, "O88–H89": 1.06, "O91–H92": 0.97, "Ge52–Ge44": 3.24}, "angles_deg": {"H89–O88–Ge52": 133, "Ge44–Ge52–O88": 91, "O88–H89–O91": 172, "H92–O91–H89": 107, "O91–H92–Ge44": 97, "Ge52–Ge44–H92": 68}, "imaginary_wavenumber_per_cm": 40, "bonded_neighbours_Å": {"Ge44": "Si51 2.42, Ge36 2.51, Ge39 2.52", "Ge52": "O85 1.74, O82 1.75, O80 1.77, O88 1.91", "O88": "H90 0.97, H89 1.06, Ge52 1.91", "H89": "O88 1.06", "O91": "H92 0.97, H93 0.97", "H92": "O91 0.97"}, "loewdin_charges_e": {"Ge44": -0.3, "Ge52": 1.54, "O88": -0.62, "H89": 0.4, "O91": -0.62, "H92": 0.41, "mean of all atoms": 0.03}, "gap_eV": {"r²SCAN+rVV10": 1.52, "HSE06-D3(BJ)": 1.9}, "dipole_e_Å": 0.42}, {"state": "intermediate 1", "is": "a minimum", "energy_eV": 0.53, "lengths_Å": {"Ge52–O88": 1.89, "O91–H89": 1.31, "Ge44–H92": 3.19, "O88–H89": 1.12, "O91–H92": 0.98, "Ge52–Ge44": 4.24}}, {"state": "the path's end", "is": "a minimum", "energy_eV": -0.7, "lengths_Å": {"Ge52–O88": 1.78, "O91–H89": 0.97, "Ge44–H92": 1.53, "O88–H89": 1.89, "O91–H92": 3.04, "Ge52–Ge44": 4.79}, "bonded_neighbours_Å": {"Ge44": "H92 1.53, Si51 2.37, Ge36 2.43, Ge39 2.44", "Ge52": "O85 1.74, O80 1.75, O82 1.76, O88 1.78", "O88": "H90 0.96, Ge52 1.78", "H89": "O91 0.97", "O91": "H93 0.96, H89 0.97", "H92": "Ge44 1.53"}, "loewdin_charges_e": {"Ge44": 0.07, "Ge52": 1.67, "O88": -0.75, "H89": 0.41, "O91": -0.71, "H92": -0.04, "mean of all atoms": 0.03}, "gap_eV": {"r²SCAN+rVV10": 1.82, "HSE06-D3(BJ)": 2.23}, "dipole_e_Å": 0.11}, {"state": "the surface after the step", "is": "a minimum", "lengths_Å": {"Ge44–H92": 1.53}, "stiff_vibrations_per_cm": [2067, 2163], "bonded_neighbours_Å": {"Ge44": "H92 1.53, Si51 2.37, Ge36 2.43, Ge39 2.45", "H92": "Ge44 1.53"}, "loewdin_charges_e": {"Ge44": 0.06, "H92": -0.03, "mean of all atoms": 0.03}, "gap_eV": {"r²SCAN+rVV10": 1.82, "HSE06-D3(BJ)": 2.23}, "band_edges_from_the_vacuum_eV": {"r²SCAN+rVV10": {"highest_filled": -5.09, "lowest_empty": -3.27}, "HSE06-D3(BJ)": {"highest_filled": -5.31, "lowest_empty": -3.08}}, "dipole_e_Å": 0.02}, {"state": "the first leaving gas", "is": "a molecule of GeH₄O₄", "lengths_Å": {"Ge52–O88": 1.75}, "stiff_vibrations_per_cm": [3832, 3834, 3834, 3835], "bonded_neighbours_Å": {"Ge52": "O80 1.75, O88 1.75, O85 1.75, O82 1.75", "O88": "H90 0.96, Ge52 1.75"}, "loewdin_charges_e": {"Ge52": 1.7, "O88": -0.75, "mean of all atoms": 0.05}, "homo_lumo_gap_eV": {"r²SCAN+rVV10": 6.68, "HSE06-D3(BJ)": 7.63}}, {"state": "the second leaving gas", "is": "a molecule of H₂O", "lengths_Å": {"O91–H89": 0.96}, "stiff_vibrations_per_cm": [1642, 3810, 3912], "bonded_neighbours_Å": {"H89": "O91 0.96", "O91": "H93 0.96, H89 0.96"}, "loewdin_charges_e": {"H89": 0.43, "O91": -0.73, "mean of all atoms": 0.04}, "homo_lumo_gap_eV": {"r²SCAN+rVV10": 7.22, "HSE06-D3(BJ)": 7.97}}]}, "structures": {"about": "Positions in Å of the reacting groups and the atoms that hold them, with the vacuum along +z. The minima and saddles are r²SCAN+rVV10's. The slab is periodic in its plane, so two bonded atoms may be printed a cell apart.", "the path's start": "Ge36 5.62 2.84 12.52; Ge39 8.33 -0.04 12.67; Ge44 6.80 1.31 14.06; Si51 4.88 0.37 15.13; Ge52 8.11 1.85 16.07; O80 7.96 3.43 16.93; H81 8.54 3.40 17.70; O82 9.87 1.61 15.91; H84 10.26 2.36 15.44; O85 7.80 0.60 17.28; H87 6.90 0.68 17.60; O88 5.38 2.62 17.48; H89 4.67 3.26 17.67; H90 6.19 3.15 17.47; O91 3.44 4.79 17.86; H92 3.75 5.68 17.66; H93 2.55 4.75 17.50", "the saddle": "Ge36 5.67 2.76 12.55; Ge39 8.26 0.03 12.72; Ge44 6.97 1.51 14.29; Si51 4.95 0.43 15.07; Ge52 8.45 1.15 17.15; O80 9.19 0.77 18.71; H81 10.01 1.25 18.81; O82 9.49 2.46 16.68; H84 9.24 2.83 15.81; O85 8.15 -0.47 16.58; H87 7.55 -0.47 15.82; O88 6.87 1.68 18.08; H89 6.10 2.38 17.87; H90 7.11 1.70 19.01; O91 5.08 3.34 17.77; H92 5.40 4.04 17.17; H93 4.27 2.99 17.36", "the path's end": "Ge36 5.57 2.80 12.43; Ge39 8.34 -0.03 12.62; Ge44 6.79 1.33 13.94; Si51 4.95 0.40 15.11; Ge52 9.52 1.75 17.86; O80 10.55 0.95 19.02; H81 11.34 0.61 18.59; O82 10.61 2.54 16.73; H84 10.11 2.91 15.98; O85 8.37 0.68 17.10; H87 7.47 1.07 17.16; O88 8.53 2.94 18.73; H89 6.75 2.81 18.12; H90 9.06 3.66 19.09; O91 6.11 2.32 17.58; H92 7.57 2.22 14.91; H93 5.46 1.97 18.20"}, "notes_on_the_results": {"doubts": ["The path's start lies 0.41 eV above the adsorbed complex. No path up to it was converged, so a higher saddle may lie there.", "Another proposed path, which might be lower, came to nothing in DFT. The path has a hump, at which no saddle was found."]}, "run_times": ["relaxations with the learned potential PET-MAD and D3(BJ), 2 runs (81 to 87 atoms): 84 to 538 s each on 8 vCPUs (AMD EPYC).", "r²SCAN+rVV10 relaxation, with the learned potential PET-MAD choosing the steps, 20 runs (81 to 93 atoms): 39 to 109 s each on 16 vCPUs (AMD EPYC, Intel Xeon).", "r²SCAN+rVV10 single point, with a search for lower electronic states, 24 runs (81 to 93 atoms): 64 to 143 s each on 16 vCPUs (AMD EPYC, Intel Xeon).", "search for the lowest product with the learned potential PET-MAD and D3(BJ), 4 runs (84 to 93 atoms): 144 to 375 s each on 16 vCPUs (AMD EPYC).", "r²SCAN+rVV10 relaxation of a molecule in the DFT code, with the learned potential PET-MAD choosing the steps, 4 runs (3 to 9 atoms): 9 to 56 s each on 8 vCPUs (AMD EPYC).", "r²SCAN+rVV10 single point of a molecule in the DFT code, with a search for lower electronic states, 4 runs (3 to 9 atoms): 13 to 31 s each on 8 vCPUs (AMD EPYC).", "search for the step's paths with the learned potential PET-MAD and D3(BJ) (93 atoms): 8,227 s on 16 vCPUs (AMD EPYC).", "starts for a second search with the learned potential PET-MAD and D3(BJ) (93 atoms): 409 s on 8 vCPUs (AMD EPYC).", "searches for saddles and their ends with a learned potential, and not DFT (93 atoms): 355 s on one shared H100.", "single points on a second search's paths with the learned potential PET-MAD and D3(BJ) (93 atoms): 188 s on 4 vCPUs (AMD EPYC).", "r²SCAN+rVV10 search for saddles and their ends in the DFT code, with the learned potential PET-MAD choosing the steps (93 atoms): 7,884 s on 16 vCPUs (AMD EPYC).", "first guesses at the step's saddles with the learned potential PET-MAD and D3(BJ) (90 atoms): 396 s on 16 vCPUs (AMD EPYC).", "relaxations with a learned potential, and not DFT (81 atoms): 14 s on one shared H100.", "checks of the proposed structures with the learned potential PET-MAD and D3(BJ) (90 atoms): 67 s on 8 vCPUs (AMD EPYC).", "rev-vdW-DF2 single point of a molecule in the DFT code, with a search for lower electronic states, 3 runs (3 to 9 atoms): 9 to 25 s each on 8 vCPUs (AMD EPYC).", "RPBE single point of a molecule in the DFT code, with a search for lower electronic states, 3 runs (3 to 9 atoms): 6 to 18 s each on 8 vCPUs (AMD EPYC).", "HSE06-D3(BJ) single point of a molecule in the DFT code, with a search for lower electronic states, 3 runs (3 to 9 atoms): 11 to 43 s each on 8 vCPUs (AMD EPYC).", "ωB97M-V single point of a molecule in the DFT code, with a search for lower electronic states, 3 runs (3 to 9 atoms): 30 to 94 s each on 8 vCPUs (AMD EPYC).", "rev-vdW-DF2 single point, with a search for lower electronic states (87 atoms): 82 s on 16 vCPUs (AMD EPYC).", "RPBE single point, with a search for lower electronic states (87 atoms): 82 s on 16 vCPUs (AMD EPYC).", "HSE06-D3(BJ) single point, with a search for lower electronic states (87 atoms): 19 s on one H100.", "ωB97M-V single point, with a search for lower electronic states (87 atoms): 50 s on one H100.", "rev-vdW-DF2 single points on 4 structures in the DFT code, with a search for lower electronic states (93 atoms): 292 s on 16 vCPUs (AMD EPYC).", "RPBE single points on 4 structures in the DFT code, with a search for lower electronic states (93 atoms): 275 s on 16 vCPUs (AMD EPYC).", "HSE06-D3(BJ) single points on 4 structures in the DFT code, with a search for lower electronic states (93 atoms): 65 s on one H200.", "ωB97M-V single points on 4 structures in the DFT code, with a search for lower electronic states (93 atoms): 211 s on one H100.", "r²SCAN+rVV10 force constants by finite differences in the DFT code, 5 runs (81 to 93 atoms): 470 to 1,927 s each on 16 vCPUs (AMD EPYC).", "r²SCAN+rVV10 force constants by finite differences in the DFT code, 3 runs (3 to 9 atoms): 32 to 224 s each on 8 vCPUs (AMD EPYC).", "search for adsorbed complexes with the learned potential PET-MAD and D3(BJ), 2 runs (93 atoms): 1,005 to 1,080 s each on 16 vCPUs (AMD EPYC, Intel Xeon).", "single points of a molecule or a capped cluster in HSE06-D3(BJ), ωB97M-V, r²SCAN+rVV10, in a triple-zeta basis, in the DFT code, 8 runs (3 to 26 atoms): 2 to 50 s each on 8 vCPUs (AMD EPYC).", "CCSD(T) of a molecule or a capped cluster in a triple-zeta basis, with MP2 in a quadruple-zeta one, in the DFT code, 4 runs (20 to 26 atoms): 82 to 197 s each on 32 vCPUs (AMD EPYC).", "CCSD(T) of a molecule or a capped cluster in a triple-zeta basis, with MP2 in a quadruple-zeta one, in the DFT code, 3 runs (3 to 9 atoms): 3 to 56 s each on 8 vCPUs (AMD EPYC).", "CCSD(T) of a molecule or a capped cluster in a triple-zeta basis, with MP2 in a quadruple-zeta one, in the DFT code (14 atoms): 41 s on 16 vCPUs (AMD EPYC)."]}